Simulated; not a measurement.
{"title": "A matched pair for the selective deposition of Ru: Ru(EtCp)₂, with SiMe₃(NMe₂) as the inhibitor, on hydroxylated Si and on SiOCH", "precursor": "Ru(EtCp)₂ [bis(ethylcyclopentadienyl)ruthenium]", "inhibitor": "SiMe₃(NMe₂) [(dimethylamino)trimethylsilane]", "co-reactant": "H₂ [hydrogen]", "series": ["Selective deposition: Ru(EtCp)₂ [bis(ethylcyclopentadienyl)ruthenium], after SiMe₃(NMe₂) [(dimethylamino)trimethylsilane], on two surfaces. The first is each member in turn, and the second is methylated amorphous SiO₂ (a model of SiOCH), with 2.8 Si–CH₃ and 1.4 OH per nm²"], "method": "Plane-wave PAW DFT, on periodic slabs. Learned potentials quenched any glass and proposed the poses and paths, and r²SCAN+rVV10 refined the lowest, so it gives the structures, bond lengths and charges. The other functionals' energies are single points on those structures, with hybrids only where the slab has a gap. A lower pose or path may exist, and only a few sorts of first reaction were searched. On a layer those were up to three sorts at what is left of the surface, and one attack on the inhibitor.", "known_errors": "Such calculations failed our test of whether they predict a measured selectivity. A kinetic rule, which we fixed beforehand, turned their energies into a call of growth on one surface, on the other, or with no selectivity. It was right for 22 of 50 published cases (44%), where always saying “no selectivity” is right for 25. Of the 25 selective cases it got 6 and had 3 backwards, and it called 9 of the other 25 selective. Where all the functionals agreed it was right for 19 of 38. On 24 further cases it got 11, as does that same guess. This tests the slabs, the energies and that rule together, and says nothing of any one energy's accuracy. The simpler comparisons of rates that are given here weren't tested themselves, and neither they nor the methods' agreement should be read as a forecast of whether or where a film grows. Each surface is one small, ideal patch, which is taken to stay as it is. A rate is that of the most reactive site that was found, however scarce, so a face with few such sites can seem as reactive as one with many. Steps, grain boundaries, dirt, later reactions, the precursor's decomposition in the gas and the growth of nuclei are left out, so a ratio of first steps' rates isn't a film's selectivity. This method's transition states missed our check against measurements: r²SCAN+rVV10 put 18 of 19, mostly of small molecules on silicon and metals, lower against the gas than experiments do, and was off by 0.38 eV on average (76% of their mean size, or 3.7 decades in a rate at 250 °C), and rev-vdW-DF2 by 0.30 eV (59%). A second check judged r²SCAN+rVV10's mean errors by pass marks that we fixed beforehand. Its measurements are mostly of small molecules, and its desorptions mostly of weakly bound ones, near 200 K. The 55 free-energy barriers to desorption from metals were 22% off, mostly too high, which passes, but is no better than guessing one value for all (rev-vdW-DF2 was 30% off, mostly too low, and misses). Without Au and Ag r²SCAN+rVV10's error is 32%, which would miss. The 31 on bare oxides and graphite were 18% off, which passes (rev-vdW-DF2 was 29% off, and misses). The 20 prefactors of desorption were 1.5 decades off, mostly too high, which only just passes, but is no better than guessing one value for all. The 16 free-energy barriers to a first reaction on metals were 26% off, mostly too low, which misses (rev-vdW-DF2 was 26% off, mostly too low, and misses). The 14 free-energy barriers to a layer's decomposition on metals were 51% off, mostly too high, which misses, and is no better than guessing one value for all (rev-vdW-DF2 was 50% off, and misses). The worst was four times too high, in a perfect layer that left its fragments no free site, and 3 more layers gave no value. The 10 chances that a precursor reacts at a collision were 4.2 decades off, too high in 8, which misses, and is no better than guessing one value for all (rev-vdW-DF2 was 4.0 decades off, too high in 8, and misses). About half of those references are our estimates from the dose that saturates a face, whereas the calculation is for its best site. The 12 chances that H₂ or CH₄ reacts at a collision with a metal were 1.6 decades off, too high in 12, which passes (rev-vdW-DF2 was 1.0 decades off, too high in 10, and passes). The 43 full layers' densities were 27% off, which misses. On metals the outcome was right for 42 of 43 molecules that react on heating, and 18 of 27 that leave whole, which misses. Another 5 of its slowest cases hadn't ended. No rate was checked for a precursor of Mo, Ru or Hf, on a native oxide, or for any precursor on a layer. The SiOCH slab may not be in its lowest form. ", "definitions": "Energies are electronic ones, in eV, with no zero-point term. A binding energy, a top and a reaction energy count from the surface and the molecule apart, and are negative where they lie lower. A reaction's top is its highest saddle, or what stands in for one, and its products may lie higher still. Its barrier is that top above the whole molecule's bound state, as it's given. No barrier was searched between that state and the gas or a path's start, so the desorption barrier is taken as the binding's size. A reaction's values are those of the site where its path was followed, and its product may lie lower at another. A table of the fastest reaction's rates takes each method's own fastest at each temperature. But on a layer each reaction's way in from the gas was followed too, and gives the top where it's the harder step. A layer's loss counts from the intact layer, with any co-reactant apart. It's that of one of the better-held molecules, so a weaker one may go sooner, and the last ones later. A method that has no value for it is given r²SCAN+rVV10's in the fates. Those and the uptakes are a freshly dosed layer's, before any co-reactant. A star marks what is bound to the surface, and ·H a molecule or ligand that has taken up a hydrogen.", "rates": {"about": "Rates are by transition-state theory, from each named method's energies on r²SCAN+rVV10's structures, with a value for each temperature. The spread is the range of the methods' logarithms. rev-vdW-DF2 and optB88-vdW are close kin, so their agreement shows little. Gases are ideal, with their translation, rigid rotation, symmetry number and spin. Calculated vibrations are r²SCAN+rVV10's harmonic ones, of the whole molecule and of the surface's light atoms that it engages. A small imaginary one counts as real, and any under 50 cm⁻¹ is raised to that. Estimated vibrations come from a rule of ours, which turns a gas's rigid motions into soft vibrations and is fitted to calculated ones, so their prefactors are only typical ones. On 919 calculated states, most of them outside that fit, it misses the free energy's thermal part by 12% on average (about 13-fold in a rate at 280 °C), and by far more with bulky ligands, so it's shifted to match a like calculated state where there is one. For a bulky precursor that is bonded or reacting on an insulator's layer, that shift instead comes from fits of ours to how tightly its structure is held, made on about 4,000 calculated states. With each face left out in turn, they miss those states' thermal part by 5% on average (about threefold in a rate at 250 °C). They're less sure in the most crowded states, and at a top that is no saddle. Every site is taken to cover 0.2 nm², to match the calculated one, to ignore its neighbours and to trap each molecule that strikes it while it's empty. Desorption follows from that by detailed balance. “At once” marks a constant over kT/h, about 10¹³ s⁻¹, where this theory fails and no spread is given. A reaction's rate is how fast an unreacted site is converted for good, if that were its only reaction. A product can fall back until its by-product leaves, or until a further step uses it up, which is assumed to take a second. Only the time that a site spends unreacted is counted, so a rate can exceed that step's. A layer's group that leaves as a molecule counts as lost only once it's in the gas. The rate includes the wait for a molecule, so it can't exceed the collisions, and methods that all reach that limit may still differ on the barrier. Tunnelling, other conformers and a weakly bound molecule's free gliding are left out, so the spread isn't the whole error. These are single steps on an ideal face, and not rates of growth.", "celsius": [150, 250, 350], "pressures_Pa": {"precursor": 10, "inhibitor": 100, "co-reactant": 100}}, "surfaces": {"hydroxylated Si": {"is": "Si(100)-(2×1), with one OH and one H on each dimer, and every OH on the same side of the row", "slab's_band_edges_from_the_vacuum_eV": {"r²SCAN+rVV10": {"highest_filled": -4.92, "lowest_empty": -3.38}, "HSE06-D3(BJ)": {"highest_filled": -5.22, "lowest_empty": -3.23}}}, "SiOCH": {"is": "methylated amorphous SiO₂ (a model of SiOCH), with 2.8 Si–CH₃ and 1.4 OH per nm²", "note": "This is one patch of 1.5 nm² of one glass, whose sites differ from each other and from other patches'. It has strained small rings, and hollows about 5 Å deep. Its methyls are all on top, where a real low-k film also has them inside, and often pores.", "slab's_band_edges_from_the_vacuum_eV": {"r²SCAN+rVV10": {"highest_filled": -7.73, "lowest_empty": -1.43}, "HSE06-D3(BJ)": {"highest_filled": -8.57, "lowest_empty": -1.24}}}}, "precursor_on_the_clean_surfaces": {"SiOCH": {"cell": "1.45 nm², 109 atoms before the gas, 1×1 k-points and 540 eV", "whole_molecule": {"held_by": "no bond or hydrogen bond, going by distances", "shortest_distances_Å": {"its C to the face's H": 2.1}, "bader_charge_of_the_bound_molecule_e": 0.03, "binding_energy_eV": {"r²SCAN+rVV10": -0.84, "rev-vdW-DF2": -0.77, "optB88-vdW": -1.1, "HSE06-D3(BJ)": -0.97, "ωB97M-V": -0.9, "spread": "0.33 eV (39%)"}, "vibrations": "calculated", "desorption": {"log10_prefactor_per_second_at_250_C": 17.3, "log10_rate_constant_per_second": {"r²SCAN+rVV10": [8.6, 10.3, 11.4], "rev-vdW-DF2": [9.3, 10.9, 11.9], "optB88-vdW": [5.5, 7.8, 9.3], "HSE06-D3(BJ)": [7.0, 9.0, 10.3], "ωB97M-V": [7.8, 9.6, 10.8], "spread": [3.8, 3.1, 2.6]}}}, "fastest_reaction_by_r²SCAN+rVV10_at_250_C": {"equation": "O–H* + Ru(EtCp)₂ → O–Ru(EtCp)* + EtCpH", "doubts": ["Some of these results are doubtful; see the notes after them."], "sort": "exchange of its EtCp with the face's O–H", "lengths_at_its_top_Å": {"O–H, parting": 1.24, "H–C, forming": 1.35, "Ru–O, forming": 2.17}, "reaction_energy_with_the_by_product_in_the_gas_eV": {"r²SCAN+rVV10": 1.98, "rev-vdW-DF2": 1.89, "optB88-vdW": 1.57, "HSE06-D3(BJ)": 1.96, "ωB97M-V": 2.02, "spread": "0.45 eV (23%)"}, "desorption_barrier_of_the_by_product_eV": {"r²SCAN+rVV10": 1.73, "rev-vdW-DF2": 1.62, "optB88-vdW": 1.71, "HSE06-D3(BJ)": 1.57, "ωB97M-V": 1.57, "spread": "0.16 eV (9%)"}, "vibrations": "calculated", "log10_prefactor_per_second_at_250_C": 12.2, "notes_on_the_results": {"doubts": ["A stretch of its way has no located saddle, and a higher one may lie there."]}}}, "hydroxylated Si": "It isn't given here."}, "inhibitor_on_the_clean_surfaces": {"hydroxylated Si": {"whole_molecule": {"held_by": "1 hydrogen bond between its N and the face's H", "shortest_distances_Å": {"its N to the face's H": 1.6}, "binding_energy_eV": {"r²SCAN+rVV10": -0.82, "rev-vdW-DF2": -0.81, "optB88-vdW": -0.96, "HSE06-D3(BJ)": -0.84, "ωB97M-V": -0.78, "spread": "0.18 eV (22%)"}, "vibrations": "calculated", "desorption": {"log10_prefactor_per_second_at_250_C": 17.9, "log10_rate_constant_per_second": {"r²SCAN+rVV10": [9.2, 10.9, 12.0], "rev-vdW-DF2": [9.3, 10.9, 12.0], "optB88-vdW": [7.5, 9.5, 10.8], "HSE06-D3(BJ)": [8.9, 10.6, 11.8], "ωB97M-V": [9.6, 11.2, 12.3], "spread": [2.1, 1.7, 1.5]}}}, "fastest_reaction_by_r²SCAN+rVV10_at_250_C": {"equation": "O–H* + SiMe₃(NMe₂) → O–SiMe₃* + HNMe₂", "sort": "exchange of its NMe₂ with the face's O–H", "lengths_at_its_top_Å": {"O–H, parting": 1.76, "H–N, forming": 1.03, "Si–O, forming": 2.25}, "reaction_energy_with_the_by_product_in_the_gas_eV": {"r²SCAN+rVV10": -0.95, "rev-vdW-DF2": -0.91, "optB88-vdW": -1.02, "HSE06-D3(BJ)": -1.03, "ωB97M-V": -0.99, "spread": "0.12 eV (13%)"}, "desorption_barrier_of_the_by_product_eV": {"r²SCAN+rVV10": 0.32, "rev-vdW-DF2": 0.31, "optB88-vdW": 0.42, "HSE06-D3(BJ)": 0.34, "ωB97M-V": 0.34, "spread": "0.11 eV (34%)"}, "vibrations": "calculated", "log10_prefactor_per_second_at_250_C": 11.4}, "other_reactions": [{"equation": "Si–H* + SiMe₃(NMe₂) → Si–SiMe₃* + HNMe₂", "r²SCAN+rVV10": {"reaction_energy_with_the_by_product_in_the_gas_eV": 0.09}}]}, "SiOCH": {"cell": "1.45 nm², 109 atoms before the gas, 1×1 k-points and 540 eV", "whole_molecule": {"held_by": "1 hydrogen bond between its N and the face's H", "shortest_distances_Å": {"its N to the face's H": 1.68}, "bader_charge_of_the_bound_molecule_e": 0.08, "binding_energy_eV": {"r²SCAN+rVV10": -0.84, "rev-vdW-DF2": -0.79, "optB88-vdW": -0.98, "HSE06-D3(BJ)": -0.88, "ωB97M-V": -0.82, "spread": "0.19 eV (23%)"}, "vibrations": "calculated", "desorption": {"log10_prefactor_per_second_at_250_C": 18.2, "log10_rate_constant_per_second": {"r²SCAN+rVV10": [9.3, 11.0, 12.2], "rev-vdW-DF2": [9.9, 11.5, 12.6], "optB88-vdW": [7.6, 9.7, 11.0], "HSE06-D3(BJ)": [8.8, 10.6, 11.8], "ωB97M-V": [9.5, 11.2, 12.3], "spread": [2.3, 1.8, 1.6]}}}, "fastest_reaction_by_r²SCAN+rVV10_at_250_C": {"equation": "O–H* + SiMe₃(NMe₂) → O–SiMe₃* + HNMe₂", "sort": "exchange of its NMe₂ with the face's O–H", "lengths_at_its_top_Å": {"O–H, parting": 1.65, "H–N, forming": 1.05, "Si–O, forming": 2.31}, "reaction_energy_with_the_by_product_in_the_gas_eV": {"r²SCAN+rVV10": -1.0, "rev-vdW-DF2": -0.93, "optB88-vdW": -1.06, "HSE06-D3(BJ)": -1.07, "ωB97M-V": -1.02, "spread": "0.14 eV (14%)"}, "desorption_barrier_of_the_by_product_eV": {"r²SCAN+rVV10": 0.41, "rev-vdW-DF2": 0.4, "optB88-vdW": 0.57, "HSE06-D3(BJ)": 0.46, "ωB97M-V": 0.45, "spread": "0.17 eV (41%)"}, "vibrations": "calculated", "log10_prefactor_per_second_at_250_C": 11.9}}}, "inhibitor_layers": {"hydroxylated Si": {"form": "a layer of SiC₃H₉ from SiMe₃(NMe₂), held by Si–O bonds, in place of some of the face's H (SiMe₃(NMe₂) + H* → SiC₃H₉* + C₂H₇N)", "molecules_in_the_cell": 4, "molecules_per_nm2": 3.4, "height_Å": 3.6, "bonds_to_the_face": {"Si–O": {"for_each_molecule": 1.0, "mean_Å": 1.66}}, "share_of_the_face_hidden_from_above": 0.88, "widest_opening_from_above_Å": 1.7, "widest_opening_with_one_missing_Å": 4.4, "energy_of_adding_the_first_eV": {"r²SCAN+rVV10": -0.95, "rev-vdW-DF2": -0.91, "optB88-vdW": -1.02, "HSE06-D3(BJ)": -1.03, "ωB97M-V": -0.99, "spread": "0.12 eV (13%)"}}, "SiOCH": {"form": "a layer of SiC₃H₉ from SiMe₃(NMe₂), held by Si–O bonds, in place of some of the face's H (SiMe₃(NMe₂) + H* → SiC₃H₉* + C₂H₇N)", "doubts": ["Some of these results are doubtful; see the notes after them."], "molecules_in_the_cell": 1, "molecules_per_nm2": 0.7, "height_Å": 3.1, "bonds_to_the_face": {"Si–O": {"for_each_molecule": 1.0, "mean_Å": 1.65}}, "share_of_the_face_hidden_from_above": 0.2, "widest_opening_from_above_Å": 10.4, "face's_protons_left_in_the_cell": {"O–H": 1}, "energy_of_adding_the_first_eV": {"r²SCAN+rVV10": -1.0, "rev-vdW-DF2": -0.94, "optB88-vdW": -1.09, "HSE06-D3(BJ)": -1.1, "ωB97M-V": -1.03, "spread": "0.16 eV (16%)"}, "loss_by_H₂": {"equation": "C₃H₉Si* + H₂ → C₃H₁₀Si + H*", "reaction_energy_with_the_by_product_in_the_gas_eV": {"r²SCAN+rVV10": 1.37, "rev-vdW-DF2": 1.31, "optB88-vdW": 1.5, "HSE06-D3(BJ)": 1.38, "ωB97M-V": 1.38, "spread": "0.19 eV (14%)"}, "vibrations": "calculated", "log10_rate_per_molecule_per_second": {"r²SCAN+rVV10": [-27.3, -21.4, -17.4], "rev-vdW-DF2": [-26.5, -20.7, -16.8], "optB88-vdW": [-27.1, -21.2, -17.2], "HSE06-D3(BJ)": [-27.5, -21.5, -17.5], "ωB97M-V": [-28.8, -22.6, -18.4], "spread": [2.3, 1.9, 1.6]}}, "notes_on_the_results": {"doubts": ["The layer that we call full hides 20% of the face, not counting the face's own groups, and has an opening 10.4 Å wide. One more molecule can be added, and only our criterion on its energy stops the layer there."]}}}, "precursor_on_a_full_layer": {"hydroxylated Si": {"doubts": ["Some of these results are doubtful; see the notes after them."], "not_searched": ["The layer leaves no site for exchange of its EtCp with the face's O–H."], "whole_molecule": {"held_by": "no bond or hydrogen bond, going by distances", "shortest_distances_Å": {"its C to an inhibitor's H": 2.66}, "height_of_its_Ru_above_the_undisturbed_layer's_highest_heavy_atom_Å": 2.9, "binding_energy_eV": {"r²SCAN+rVV10": -0.66, "rev-vdW-DF2": -0.6, "optB88-vdW": -0.89, "HSE06-D3(BJ)": -0.68, "ωB97M-V": -0.77, "spread": "0.29 eV (44%)"}, "vibrations": "estimated", "desorption": {"log10_prefactor_per_second_at_250_C": 18.2, "log10_rate_constant_per_second": {"r²SCAN+rVV10": [11.7, 13.0, "at once"], "rev-vdW-DF2": [12.4, "at once", "at once"], "optB88-vdW": [9.0, 10.8, 12.0], "HSE06-D3(BJ)": [11.4, 12.7, "at once"], "ωB97M-V": [10.4, 11.9, 12.9], "spread": [3.4, null, null]}}}, "notes_on_the_results": {"doubts": ["The bound precursor comes within 2.5 Å of its periodic image, so its energy includes that contact."]}}, "SiOCH": {"cell": "1.45 nm², with 121 atoms in the slab and its layer, 1×1 k-points and a cutoff of 540 eV", "whole_molecule": {"held_by": "no bond or hydrogen bond, going by distances", "shortest_distances_Å": {"its C to the face's H": 2.61}, "height_of_its_Ru_above_the_undisturbed_layer's_highest_heavy_atom_Å": 0.3, "bader_charge_of_the_bound_molecule_e": 0.01, "binding_energy_eV": {"r²SCAN+rVV10": -0.72, "rev-vdW-DF2": -0.67, "optB88-vdW": -0.98, "HSE06-D3(BJ)": -0.82, "ωB97M-V": -0.82, "spread": "0.31 eV (43%)"}, "vibrations": "estimated", "desorption": {"log10_prefactor_per_second_at_250_C": 18.2, "log10_rate_constant_per_second": {"r²SCAN+rVV10": [10.9, 12.4, "at once"], "rev-vdW-DF2": [11.6, 12.9, "at once"], "optB88-vdW": [7.9, 9.9, 11.2], "HSE06-D3(BJ)": [9.7, 11.4, 12.5], "ωB97M-V": [9.7, 11.4, 12.5], "spread": [3.7, 3.0, null]}}}, "fastest_reaction_by_r²SCAN+rVV10_at_250_C": {"equation": "O–H* + Ru(EtCp)₂ → O–Ru(EtCp)* + EtCpH", "sort": "exchange of its EtCp with the face's O–H", "lengths_at_its_top_Å": {"O–H, parting": 1.26, "H–C, forming": 1.35, "Ru–O, forming": 2.14}, "reaction_energy_with_the_by_product_in_the_gas_eV": {"r²SCAN+rVV10": 2.46, "rev-vdW-DF2": 2.47, "optB88-vdW": 2.09, "HSE06-D3(BJ)": 2.47, "ωB97M-V": 2.47, "spread": "0.38 eV (15%)"}, "desorption_barrier_of_the_by_product_eV": {"r²SCAN+rVV10": 1.43, "rev-vdW-DF2": 1.43, "optB88-vdW": 1.5, "HSE06-D3(BJ)": 1.28, "ωB97M-V": 1.28, "spread": "0.22 eV (15%)"}, "vibrations": "estimated", "log10_prefactor_per_second_at_250_C": 12.8}}}, "precursor_on_a_layer_with_one_molecule_missing": {"hydroxylated Si": {"whole_molecule": {"held_by": "no bond or hydrogen bond, going by distances", "shortest_distances_Å": {"its H to an inhibitor's H": 2.17}, "height_of_its_Ru_above_the_undisturbed_layer's_highest_heavy_atom_Å": 1.7, "binding_energy_eV": {"r²SCAN+rVV10": -0.93, "rev-vdW-DF2": -0.88, "optB88-vdW": -1.26, "HSE06-D3(BJ)": -1.0, "spread": "0.38 eV (41%)"}, "vibrations": "estimated", "desorption": {"log10_prefactor_per_second_at_250_C": 18.2, "log10_rate_constant_per_second": {"r²SCAN+rVV10": [8.5, 10.4, 11.6], "rev-vdW-DF2": [9.1, 10.9, 12.0], "optB88-vdW": [4.6, 7.2, 9.0], "HSE06-D3(BJ)": [7.6, 9.7, 11.0], "spread": [4.5, 3.7, 3.0]}}}, "fastest_reaction_by_r²SCAN+rVV10_at_250_C": {"equation": "Si–H* + Ru(EtCp)₂ → Si–Ru(EtCp)* + EtCpH", "sort": "exchange of its EtCp with the face's Si–H", "lengths_at_its_top_Å": {"Si–H, parting": 3.25, "H–C, forming": 1.54, "Ru–Si, forming": 2.6}, "reaction_energy_with_the_by_product_in_the_gas_eV": {"r²SCAN+rVV10": 1.4, "rev-vdW-DF2": 1.39, "optB88-vdW": 1.1, "HSE06-D3(BJ)": 1.38, "spread": "0.30 eV (21%)"}, "desorption_barrier_of_the_by_product_eV": "The products lie under 0.1 eV higher apart than where the path ended, which may be a strained state.", "vibrations": "estimated", "log10_prefactor_per_second_at_250_C": 12.1}, "other_reactions": [{"equation": "O–H* + Ru(EtCp)₂ → O–Ru(EtCp)* + EtCpH", "doubts": ["Its way in between the inhibitors wasn't followed all the way from the gas, and may have a higher point.", "Some of these results are doubtful; see the notes after them."], "r²SCAN+rVV10": {"reaction_energy_with_the_by_product_in_the_gas_eV": 2.13}, "notes_on_the_results": {"doubts": ["Its saddle wasn't followed down to the reactants and the products."]}}]}, "SiOCH": "The cell holds one molecule, so this is the clean surface."}, "comparison": {"about": "These are calculated steps on ideal slabs, and no forecast of whether or where a film grows, even where the methods agree. A rule that we built on such steps called 22 of 50 published cases of selective deposition rightly (44%), where always saying “no selectivity” gets 25. What follows comes from the same states as the rates above. The precursor's uptake is how often an empty site gains it for at least a second. Where the bound molecule stays that long, every collision is assumed to count, less any that a calculated saddle before that state turns back. Otherwise it's the collisions times the chance of its likeliest reaction that leaves its central atom there. It has a range where a product can fall back or carry that atom off, or where the whole molecule, if it ignored its neighbours, would fill most sites but leaves within a second, as the further step that uses that state up takes a second or no time. Where r²SCAN+rVV10 has a by-product leave within that second, its calculated exit is the further step, and gives no range. By our own criterion the inhibitor stays where a lone molecule takes the layer's form within 100 s at 100 Pa, and then can't return to the gas within a second. A form that loses an H to a metal, or an acidic one to a bare metallic nitride's N or a metal's adsorbed O (whose hop to the metal is assumed), stays instead unless it's over 0.2 eV uphill in free energy, with that H adsorbed or gone as H₂ at 0.1 Pa, and always where we lack the H's energy. The layer is then taken to be complete, unless heat removes one of its molecules, or takes one over the top of a scission on a metal (other than a β hydrogen's), within a second, which may only thin it, and the precursor then has no rate. Nor has it where a form that wouldn't last crosses such a top, or loses one of two fragments other than H, sooner than it returns to the gas. Otherwise, where no form stays the surface is taken to be clean, though a few molecules may still break there, and where only another form does, whose layer wasn't calculated, the precursor has no rate. A layer is full by our own cut-off on what a further molecule gains, and a missing molecule's site is as it was before the inhibitor came. Further bonds, cross-links and reactions of a molecule's leftover ligands are left out, and only a few sorts of loss were searched. A form that has given off a by-product is assumed not to return, though on a hydroxylated oxide it might, by taking a neighbouring OH's proton.", "the_inhibitor's_fate": {"hydroxylated Si": {"note": "These leave out its decomposition, which has no calculated rate.", "r²SCAN+rVV10": ["stays", "stays", "stays"], "rev-vdW-DF2": ["stays", "stays", "stays"], "optB88-vdW": ["stays", "stays", "stays"], "HSE06-D3(BJ)": ["stays", "stays", "stays"], "ωB97M-V": ["stays", "stays", "stays"]}, "SiOCH": {"note": "These leave out its decomposition, which has no calculated rate.", "r²SCAN+rVV10": ["stays", "stays", "stays"], "rev-vdW-DF2": ["stays", "stays", "stays"], "optB88-vdW": ["stays", "stays", "stays"], "HSE06-D3(BJ)": ["stays", "stays", "stays"], "ωB97M-V": ["stays", "stays", "stays"]}}, "at_250_C": {"the inhibitor": "By r²SCAN+rVV10, on hydroxylated Si the inhibitor stays, and on SiOCH it stays. On hydroxylated Si no rate is given for the layer's loss by heat or H₂. On SiOCH one more molecule would still lower the free energy, by about 0.4 eV, so a real layer may be denser, and may block better. On SiOCH the layer that we call full hides only 20% of the face, not counting any groups of the face's own. On SiOCH no rate is given for the layer's loss by heat."}}, "run_times": {"about": "Measured hours of all the calculations that this pair draws on, most of which other records share. A card is a GPU.", "programs": ["dft", "dft", "PET-MAD-S 1.6.0", "dft-python", "simple-dftd3 1.7"], "r²SCAN+rVV10": {"core_hours": 310.87, "card_hours": 0.04}, "rev-vdW-DF2": {"core_hours": 23.74}, "optB88-vdW": {"core_hours": 22.75}, "HSE06-D3(BJ)": {"core_hours": 119.07, "card_hours": 0.15}, "ωB97M-V": {"core_hours": 217.59, "card_hours": 0.32}, "searches, and other runs": {"core_hours": 332.88, "card_hours": 0.19}}}